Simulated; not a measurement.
{"material": "amorphous In₇₇Ga₂₃ oxide", "family": "amorphous oxide semiconductors", "design": {"base": "In", "second": "Ga", "second_percent": 23, "third": null, "third_percent": 0, "fourth": null, "fourth_percent": 0}, "nominal_atomic_percent": {"Ga": 9.2, "In": 30.8, "O": 60.0}, "method": "One cell of this glass, which learned potentials quenched from the melt and DFT then relaxed. One cell's values scatter about the glass's. Springs kept the hot anions from pairing. So fast a quench leaves more disorder than a real glass has, and the composition may really crystallise or unmix. VASP then calculated the cells in r²SCAN+rVV10 at one k-point, without spin. A cell counts as relaxed if no force is over 0.15 eV/Å. A learned potential proposes how the ions follow a strain or a field, and directions in which it slides are pinned. That can leave one cell's modulus a fifth too high. The moduli are Voigt's averages, an upper bound. Neighbours are counted within 1.32 times the cation's usual distance to its three nearest anions, and their means are over the cations. The mean bond length averages each kind of bond's median. The formation energy is from the elements' crystals and molecules, whose runs had their own cutoff and k-meshes, with no correction. The electrons' responses are plain r²SCAN's. The spectrum is of independent electrons on a finer mesh, with the empty bands raised by HSE06's shift. Tauc's line is fitted where α is 30,000 to 200,000 per cm, and no gap is given where it ends well below the cells' lowest transitions. The index is at 633 nm, from ε∞ in a finite field, with that spectrum's dispersion.", "check_against_measurements": {"summary": "Against measurements on dense films and bulk glasses of oxides and oxynitrides, this method's mean error, and its root-mean-square error in a change, were: density 1% low and 5% (45 cases); Young's modulus 18% low and 21% (29 cases); index 1% high and 3% (34 cases); dielectric constant κ 3% low and 37% (76 cases); Tauc gap 13% low and 23% (31 cases, and 1 with no value). Over amorphous materials of all sorts, they were 1% high and 2% for 50 bond lengths, and 1% high and 13% for 53 coordination numbers. No formation energy or thermal conductivity was compared.", "properties": {"density": {"bar": "met", "least_change_taken_as_resolved": "12%"}, "Young's modulus": {"bar": "missed, with an error in a change of 21% (23% among films), against a bar of 11% and 64% for predicting no change", "least_change_taken_as_resolved": "26%"}, "refractive index": {"bar": "missed, with an error in a change of 4.1% among films, against a bar of 3.5% and 19% for predicting no change", "least_change_taken_as_resolved": "7%"}, "dielectric constant κ": {"bar": "missed, with an error in a change of 37% (45% among films), against a bar of 15% and 90% for predicting no change", "least_change_taken_as_resolved": "57%"}, "mean bond length": {"bar": "missed, with an error in a change of 2.7% among films, against a bar of 2% and 22% for predicting no change", "least_change_taken_as_resolved": "4%"}, "mean coordination number": {"bar": "missed, with an error in a change of 13% (15% among films), against a bar of 10% and 69% for predicting no change", "least_change_taken_as_resolved": "17%"}}}, "atoms_in_the_cell": {"Ga": 9, "In": 31, "O": 60}, "density_g_per_cm3": 6.716, "youngs_modulus_gpa": 115.669, "mean_coordination": 5.65, "mean_bond_length_angstrom": 2.118, "formation_energy_ev_per_atom": -1.833, "bulk_modulus_gpa": 106.394, "shear_modulus_gpa": 43.854, "failures": [], "structure_from_the_learned_potential": {"cubic_cell_side_angstrom": 10.892, "positions_angstrom": {"Ga": [[8.764, 6.036, 3.4], [1.622, 0.816, 7.788], [10.557, 3.957, 10.499], [2.223, 3.51, 8.59], [1.073, 1.436, 1.562], [6.883, 3.678, 2.475], [4.26, 3.646, 3.488], [4.437, 1.1, 9.625], [8.35, 6.182, 8.38]], "In": [[4.587, 8.365, 5.099], [4.886, 2.185, 6.573], [10.337, 5.418, 6.182], [2.884, 5.698, 6.244], [1.689, 9.721, 10.888], [10.472, 7.167, 0.684], [6.883, 9.127, 10.136], [10.368, 0.088, 5.062], [2.123, 6.624, 9.718], [4.243, 6.901, 1.358], [9.705, 2.794, 3.046], [9.646, 10.246, 1.767], [7.158, 0.441, 4.087], [3.782, 0.843, 2.873], [6.792, 8.596, 2.507], [1.492, 8.621, 6.528], [9.84, 1.118, 9.349], [7.456, 3.344, 9.038], [4.071, 9.463, 8.16], [6.428, 0.965, 0.986], [8.198, 2.92, 6.171], [0.845, 7.758, 3.539], [8.31, 8.289, 5.357], [7.264, 10.801, 7.261], [1.576, 4.42, 2.608], [5.021, 6.273, 8.475], [6.598, 5.492, 5.574], [7.618, 6.06, 0.375], [4.517, 3.844, 0.261], [1.786, 2.825, 5.273], [9.919, 8.819, 8.419]], "O": [[0.287, 8.877, 1.762], [3.391, 9.662, 6.219], [0.672, 9.4, 4.736], [6.336, 3.75, 7.034], [4.027, 2.028, 4.646], [8.564, 4.678, 5.122], [0.901, 1.168, 6.037], [2.474, 0.211, 1.382], [8.686, 7.228, 1.844], [6.191, 7.655, 0.69], [6.437, 9.479, 5.538], [9.01, 1.632, 4.737], [10.634, 0.871, 2.819], [5.268, 0.532, 7.971], [2.911, 2.21, 7.28], [8.606, 4.485, 2.423], [0.206, 3.899, 4.173], [4.907, 6.543, 6.225], [4.785, 8.014, 3.071], [0.639, 10.097, 7.895], [8.374, 1.746, 7.875], [4.1, 5.813, 10.367], [0.476, 8.123, 9.936], [0.304, 3.177, 1.231], [9.993, 6.891, 4.497], [8.487, 7.625, 9.57], [5.65, 10.721, 2.764], [0.736, 2.114, 8.818], [3.35, 2.604, 9.97], [10.888, 0.279, 0.153], [3.612, 4.749, 7.96], [5.97, 4.148, 4.02], [7.229, 6.964, 4.027], [7.659, 1.952, 2.416], [9.134, 4.589, 7.86], [1.213, 4.439, 6.753], [9.076, 9.875, 6.462], [4.95, 2.49, 2.0], [6.662, 1.387, 5.797], [2.354, 7.301, 5.004], [2.857, 8.017, 0.275], [6.857, 5.409, 9.298], [5.306, 10.638, 10.611], [0.9, 6.268, 2.073], [8.447, 9.708, 3.567], [5.675, 8.304, 8.63], [6.003, 2.361, 10.227], [2.881, 7.535, 7.996], [7.739, 6.873, 6.803], [9.595, 5.509, 10.68], [6.261, 4.714, 1.111], [10.742, 7.309, 7.169], [2.95, 4.454, 4.536], [7.743, 10.09, 0.979], [2.173, 2.336, 2.892], [1.259, 4.692, 9.777], [8.434, 10.295, 9.078], [2.845, 10.816, 9.194], [3.605, 4.857, 2.008], [9.089, 2.817, 10.32]]}}, "structure_relaxed_by_dft": {"cubic_cell_side_angstrom": 10.837, "positions_angstrom": {"Ga": [[8.729, 5.998, 3.38], [1.566, 0.83, 7.771], [10.527, 3.894, 10.386], [2.211, 3.519, 8.513], [1.074, 1.445, 1.554], [6.823, 3.626, 2.45], [4.228, 3.622, 3.48], [4.367, 1.072, 9.597], [8.427, 6.105, 8.365]], "In": [[4.561, 8.349, 5.064], [4.859, 2.232, 6.579], [10.331, 5.375, 6.085], [2.899, 5.697, 6.226], [1.68, 9.683, 0.001], [10.403, 7.136, 0.628], [6.838, 9.041, 10.094], [10.287, 0.096, 5.031], [2.123, 6.619, 9.664], [4.227, 6.86, 1.332], [9.65, 2.808, 3.036], [9.594, 10.209, 1.776], [7.119, 0.456, 4.096], [3.763, 0.822, 2.896], [6.754, 8.554, 2.506], [1.468, 8.579, 6.476], [9.748, 1.086, 9.327], [7.388, 3.299, 9.033], [4.031, 9.4, 8.124], [6.378, 0.926, 0.987], [8.197, 2.935, 6.187], [0.866, 7.743, 3.478], [8.298, 8.242, 5.355], [7.181, 10.743, 7.242], [1.566, 4.426, 2.588], [5.069, 6.195, 8.417], [6.577, 5.475, 5.54], [7.594, 5.98, 0.397], [4.449, 3.814, 0.252], [1.79, 2.804, 5.246], [9.843, 8.784, 8.368]], "O": [[0.291, 8.846, 1.724], [3.358, 9.638, 6.182], [0.667, 9.376, 4.693], [6.328, 3.769, 7.025], [4.002, 2.009, 4.655], [8.524, 4.663, 5.034], [0.815, 1.215, 6.039], [2.481, 0.22, 1.385], [8.659, 7.192, 1.825], [6.171, 7.579, 0.692], [6.41, 9.435, 5.525], [8.958, 1.665, 4.727], [10.583, 0.893, 2.822], [5.205, 0.529, 7.94], [2.876, 2.164, 7.256], [8.545, 4.474, 2.344], [0.196, 3.937, 4.17], [4.906, 6.54, 6.184], [4.747, 7.961, 3.048], [0.609, 10.05, 7.846], [8.304, 1.718, 7.869], [4.084, 5.78, 10.279], [0.486, 8.098, 9.856], [0.313, 3.183, 1.218], [9.976, 6.871, 4.447], [8.472, 7.591, 9.541], [5.623, 10.645, 2.781], [0.673, 2.143, 8.817], [3.264, 2.568, 9.95], [10.83, 0.292, 0.167], [3.703, 4.638, 7.866], [5.941, 4.126, 4.008], [7.199, 6.95, 4.007], [7.632, 1.913, 2.398], [9.155, 4.497, 7.755], [1.252, 4.421, 6.751], [9.019, 9.844, 6.46], [4.931, 2.456, 2.005], [6.618, 1.414, 5.793], [2.346, 7.273, 4.948], [2.894, 8.019, 0.236], [6.887, 5.366, 9.259], [5.245, 10.536, 10.574], [0.921, 6.261, 1.994], [8.439, 9.683, 3.586], [5.642, 8.247, 8.576], [5.927, 2.317, 10.187], [2.848, 7.462, 7.901], [7.737, 6.811, 6.798], [9.551, 5.468, 10.517], [6.192, 4.67, 1.091], [10.655, 7.268, 7.112], [2.936, 4.457, 4.523], [7.695, 10.013, 0.989], [2.162, 2.345, 2.913], [1.279, 4.696, 9.714], [8.345, 10.233, 9.06], [2.787, 10.742, 9.16], [3.581, 4.834, 1.988], [9.007, 2.782, 10.315]]}}, "run_times": ["melt and quench on the learned potential PET-MAD-S 1.6 (with VASP's single points, to correct its pressure), 6 runs (100 atoms): 2,247 to 4,328 s each on 16 vCPUs (AMD EPYC, Intel Xeon).", "r²SCAN+rVV10 relaxation in VASP, 6 runs (100 atoms): 2,795 to 5,050 s each on 16 vCPUs (AMD EPYC, Intel Xeon).", "r²SCAN response to a field in VASP, 4 runs (100 atoms): 1,559 to 3,197 s each on 16 vCPUs (AMD EPYC).", "r²SCAN+rVV10 force constants in VASP, 4 runs (100 atoms): 1,397 to 2,499 s each on 16 vCPUs (AMD EPYC).", "r²SCAN+rVV10 elastic constants in VASP, 6 runs (100 atoms): 2,466 to 6,099 s each on 16 vCPUs (AMD EPYC, Intel Xeon).", "HSE06 levels in VASP, 4 runs (100 atoms): 291 to 430 s each on 16 vCPUs (AMD EPYC).", "r²SCAN optical spectrum in VASP, 4 runs (100 atoms): 1,593 to 2,029 s each on 16 vCPUs (AMD EPYC)."]}